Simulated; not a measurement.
{"formula": "YRh3Si2", "space_group": "Imma", "property": "surface energy and work function", "of": {"face": "(1 0 1)", "terminations": ["Rh, with 2 Si at 0.85 Å beneath it as cut", "2 Si, with YRh2 at 0.40 Å beneath it as cut"]}, "method": {"name": "r²SCAN on a slab", "program": "dft", "known_error": "In our r²SCAN tests, work functions were 0.2 eV too low on average and up to 0.7 (37 faces of 16 crystals), and five elements' mean surface energies within 21% of measurement; compounds' are untested."}, "notes": ["The surface stress is rough: in our test on one face of a metal, it went from 0.8 to 1.9 N/m with the mesh and the thickness.", "The cut breaks 18.5 Y–Rh (3.10 to 3.53 Å), 13.9 Rh–Si (2.42 to 2.45 Å), 9.3 Rh–Rh (2.77 to 2.81 Å), 9.3 Y–Si (3.15 Å), 4.6 Si–Si (2.62 Å) and 2.3 Y–Y (3.60 Å) bonds per nm², for the two new faces together.", "The slab's two sides differ, so its energy and stress are their means, and any pair of numbers is in the order of the terminations.", "The slab is bare and stoichiometric. A learned potential (PET-OMat) chose its cut and starting positions, from which r²SCAN relaxed it, with its middle held. A reconstruction may have been missed, and no other thickness was tried."], "caution": "The crystal's structure or ground state is in some doubt; see the notes after the results.", "structure": {"cell": {"a": 7.133, "b": 9.571, "c": 5.522}, "sites": [["Y", "4e", 0, 0.25, 0.7081], ["Rh", "4c", 0.25, 0.25, 0.25], ["Rh", "8f", 0.2848, 0, 0], ["Si", "8h", 0, 0.078, 0.1954]], "relaxed_in": "r²SCAN", "starting_structure": "a calculated one from the Materials Project", "slab": {"atoms": 36, "thickness_A": 13.1, "surface_cell": {"a": 6.58, "b": 6.58, "gamma": 93.4}}}, "values": {"mean_surface_energy_J_per_m2": 1.91, "work_function_eV": [4.56, 4.5], "mean_tensile_surface_stress_averaged_over_directions_N_per_m": 1.7, "outer_atoms_move_out_from_slab_middle_A": [{"Rh": -0.29}, {"Si": -0.01}]}, "ground_state": {"method": "r²SCAN", "program": "dft", "energy_above_hull_meV_per_atom": 0, "magnetic_order": "none"}, "notes_on_the_results": {"notes": ["Another cut of this face gives 1.91 J/m².", "The remaining notes are on the crystal's structure and ground state.", "Learned potentials relaxed some other structures of this formula and put them higher, and DFT didn't calculate them, so one may still be lower."]}, "run_times": {"this_property": ["The learned potential PET-OMat, first guess at the structure, which DFT may not use (12 atoms): 9 s on 4 vCPUs (Intel Xeon).", "The learned potential PET-OMat, screening and relaxations of candidate slabs, 3 runs (at most 112 atoms): from 58 s (1 face) to 3.8 min (12 faces) on 16 vCPUs (Intel Xeon), summing to 5.7 min.", "r²SCAN relaxation in a fixed cell, 6 runs (cell with vacuum): from 54 s (36 atoms, 42 k-points, 5 steps) to 2.4 min (48 atoms, 28 k-points, 5 steps) on 16 vCPUs (AMD EPYC), summing to 8.6 min.", "r²SCAN single point, 12 runs: from 29 s (12 atoms, 1,215 k-points) to 2.6 min (48 atoms, 50 k-points, cell with vacuum) on 16 vCPUs (AMD EPYC), summing to 15 min.", "Together these used 7.8 vCPU-hours.", "These runs were for 6 cuts of its faces together."]}}